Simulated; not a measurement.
{"material": "A free film of tetragonal (P4₂/nmc) ZrO2 with (100) faces, 8 layers of cations thick, at its crystal's own lattice, with 2 × (O replaced by 2 F) on each face of the cell", "series": ["A free film of tetragonal (P4₂/nmc) ZrO2 with (100) faces, 8 layers of cations thick, at its crystal's own lattice, with both faces ended alike. What changes is the ending.", "A free film of a compound in the phase tetragonal (P4₂/nmc) with (100) faces, 8 layers of cations thick, at its crystal's own lattice, with 2 × (O replaced by 2 F) on each face of the cell. What changes is the compound.", "A free film of ZrO2 with faces that come from the fluorite cube's {110}, 8 layers of cations thick, at its crystal's own lattice, with 2 × (O replaced by 2 F) on each face of the cell. What changes is the phase and its face.", "A free film of tetragonal (P4₂/nmc) ZrO2 with (100) faces, 8 layers of cations thick, at its crystal's own lattice, with n × (O replaced by 2 F) on each face of the cell. What changes is the number n."], "method": "Plane-wave PAW DFT in VASP 6.6.1, with static nuclei and a 600 eV cutoff, on a neutral periodic film of Zr16O28F8 with 14 Å of vacuum and a dipole correction. It was cut from the crystal's r²SCAN+rVV10 structure (indexed on a cell of 3.595, 3.595 and 5.204 Å at 90.0°, 90.0° and 90.0°), with a face of 5.204 × 7.189 Å at 90.0°. Energies are on a 2×1 k-mesh that is shifted off Γ. Levels are on a 2×2 one with Γ, which can miss a band's edge, and so are HSE06's energies, as differences from r²SCAN+rVV10's. One-shot HSE06 is HSE06's energy and levels on r²SCAN+rVV10's orbitals, without self-consistency. There is no vibrational energy, substrate or electrode. The learned potential PET-MAD, with an electrostatic term of ours, relaxed 692 arrangements of a face on 2 cuts of the crystal, with the inside held, and then 60 whole films. It also relaxed 1 start made from the forms that like films take at another thickness or strain, in a smaller cell or in a like compound. With steps from PET-MAD, r²SCAN+rVV10 relaxed 6 structures, and this is the lowest that keeps the phase. The others ended +0.04, +0.08, +0.17, +0.30 and -0.40 eV from it. No larger cell was searched, and no other phase unless this film or a like one fell into it. Every atom was free, with no symmetry. The other functionals' values are single points on that structure and on its crystal's. By our own marks, a film keeps its phase if at most a twentieth of its middle layers' bonds break, as few are new, and as vectors they lie within 0.3 Å of the crystal's on average, and keep 40% of the differences between their lengths. A bond that moves by over 1.2 Å counts as broken.", "known_errors": ["We have no measured energy for this sort of ending.", "The crystals' ionisation energies in HSE06, one-shot or self-consistent, against 9 from photoemission on oxides and GaN: 7% off on average (our mark is 10%), and 3 are too large in size; the changes between them are 71% off (mark 50%), and 24 of 27 go the right way. This missed our marks.", "A search with twice the effort, from another seed, found a lower form, by over 0.02 J/m², in 3 of 34 films with an ending or moved ions that keep their phase. The largest gain was 0.09 J/m², or 8% of their mean surface energy.", "The records give the forms so found, but a film with no such start may have missed as much.", "In PBEsol, Quantum ESPRESSO's energies for each area differ from VASP's by 1.1% on average, in 82 of our bare films.", "On average over the 319 of our bare ZrO2 films that had both, one-shot HSE06 differs from self-consistent HSE06 by 0.2% in the energy for each area, +0.05 eV (+0.6%) in the ionisation energy and +0.12 eV (+2.4%) in the gap."], "doubts": ["Some of these results are doubtful; see the notes after them."], "thickness_at_the_crystal's_density_nm": 1.44, "r²SCAN+rVV10_phase": "Of the 96 bonds that its middle has as cut, it has broken 0, and it has made 0 new. As vectors they lie 0.04 Å from the crystal's, and have 95% of the differences between their lengths. The coordination there is 6.8. So it keeps its phase. It is only metastable, as another film that was found lies 0.40 eV a cell (25 meV per cation) lower in r²SCAN+rVV10, at the same lattice. Of the 96 bonds that that one's middle has as cut, it has broken 4, and it has made 0 new. As vectors they lie 0.44 Å from the crystal's, and have 11% of the differences between their lengths. The coordination there is 6.2. So it has left its phase, as it was cut. Of the compound's crystals that we calculated, each turned and strained to fit, the nearest to its middle is tetragonal (P4₂/nmc), with the atoms a root-mean-square 0.14 Å off, and the next is cubic P-43m (the rhombohedral R3m phase before any strain), at 0.23 Å. So it may be the same phase turned or shifted.", "energies": {"about": "The film's energy over that of its crystal and the gases, for the area of its two faces, so it's their mean. The cell takes up 8 HF and gives off 4 H2O, as free molecules at 0 K.", "surface_energy_J_per_m2": {"r²SCAN+rVV10": -0.311, "r²SCAN": -0.503, "PBEsol": -0.409, "LDA": -0.384, "one-shot HSE06": -0.483}, "the_compound's_usual_phase": "monoclinic (P2₁/c)", "the_film's_energy_over_that_phase's_crystal_and_the_gases_meV_per_cation": {"r²SCAN+rVV10": -30.0, "r²SCAN": -66.9, "PBEsol": -40.7, "LDA": -57.2, "one-shot HSE06": -44.5}, "its_own_crystal's_part_of_that_meV_per_cation": {"r²SCAN+rVV10": 60.9, "r²SCAN": 79.8, "PBEsol": 78.7, "LDA": 54.7, "one-shot HSE06": 96.6}, "coverage": "5.35 × (O replaced by 2 F) per nm²", "energy_of_the_change_from_the_bare_film_eV": {"for": "each (O replaced by 2 F)", "r²SCAN+rVV10": -2.211, "r²SCAN": -2.118, "PBEsol": -1.871, "LDA": -2.154, "one-shot HSE06": -1.924, "methods_agree_on_the_sign": "yes"}}, "r²SCAN+rVV10_stress": {"about": "The film's stress beyond its crystal's, as the mean of its two faces. It's positive where a face would shrink, and x is along the cell's first axis.", "surface_stress_N_per_m": {"xx": -0.41, "yy": 0.38, "xy": -0.01}}, "levels_eV": {"the_top's_vacuum_over_the_bottom's": {"r²SCAN+rVV10": 0.0, "r²SCAN": 0.0, "PBEsol": 0.0, "LDA": 0.0}, "about_the_edges": "Against the vacuum beside each face. The film's own edges are its last filled and first empty levels, wherever in the film they lie. The crystal's edges are those of the bulk, placed by the mean potential at the middle layers' cations, so they leave out surface states and confinement.", "the_film's_own_edges": {"r²SCAN+rVV10": {"top": {"ionisation_energy": 9.8, "electron_affinity": 5.06}, "bottom": {"ionisation_energy": 9.8, "electron_affinity": 5.06}, "gap": 4.74}, "one-shot HSE06": {"top": {"ionisation_energy": 10.54, "electron_affinity": 4.57}, "bottom": {"ionisation_energy": 10.54, "electron_affinity": 4.57}, "gap": 5.97}}, "the_crystal's_edges": {"r²SCAN+rVV10": {"top": {"ionisation_energy": 9.82, "electron_affinity": 5.24}, "bottom": {"ionisation_energy": 9.82, "electron_affinity": 5.24}, "gap": 4.58}, "one-shot HSE06": {"top": {"ionisation_energy": 10.54, "electron_affinity": 4.76}, "bottom": {"ionisation_energy": 10.54, "electron_affinity": 4.76}, "gap": 5.79}}}, "r²SCAN+rVV10_structure": {"about": "Coordinations are Hoppe's effective ones, with their weighted bond lengths. An anion's charge is Bader's, with its hydrogens'. A face's anions are those down to 1.2 Å under its outer layer of cations.", "space_group_within_0.05_A": "P2_1/m", "its_cut_leaves_two_like_faces": true, "the_crystal": {"coordination": 6.7, "bond_A": 2.156, "bader_charge_e": 2.69, "anions": ["8 O on 4 cations at 2.23 Å, -1.34 e"]}, "layers_of_cations_from_the_top": {"coordination": [5.3, 7.0, 6.9, 6.7, 6.7, 6.9, 7.0, 5.3], "bond_A": [2.058, 2.155, 2.166, 2.158, 2.158, 2.166, 2.155, 2.058], "bader_charge_e": [2.71, 2.72, 2.69, 2.69, 2.69, 2.69, 2.72, 2.71]}, "spacings_between_them_A": [1.719, 1.817, 1.783, 1.811, 1.784, 1.816, 1.719], "their_changes_from_the_crystal's_percent": [-4.4, 1.1, -0.8, 0.8, -0.8, 1.1, -4.3], "each_face's_anions_and_any_foreign_ones_inside": {"top": ["2 F on 1 cation at 1.89 Å, -0.66 e", "2 F on 3 cations at 2.31 Å, -0.79 e", "2 O on 3 cations at 2.10 Å, -1.29 e"], "bottom": ["2 F on 1 cation at 1.89 Å, -0.66 e", "2 F on 3 cations at 2.31 Å, -0.79 e", "2 O on 3 cations at 2.10 Å, -1.29 e"]}, "cell_A": [[5.204, 0.0, 0.0], [0.0, 7.189, 0.0], [0.0, 0.0, 30.1]], "fractional_positions": {"F": "0.9559 0.2505 0.7681; 0.9558 0.7505 0.7680; 0.7311 0.0005 0.7090; 0.7311 0.5004 0.7089; 0.7706 0.7513 0.2911; 0.7706 0.2506 0.2911; 0.5460 0.5008 0.2320; 0.5441 0.0008 0.2319", "Zr": "0.0351 0.7509 0.7068; 0.0351 0.2509 0.7068; 0.5060 0.0008 0.6497; 0.5060 0.5008 0.6497; 0.0028 0.7507 0.5894; 0.0028 0.2506 0.5894; 0.5014 0.5006 0.5301; 0.5013 0.0006 0.5301; 0.0000 0.7505 0.4699; 0.0000 0.2505 0.4699; 0.4988 0.0004 0.4107; 0.4988 0.5004 0.4107; 0.9957 0.7502 0.3503; 0.9957 0.2503 0.3503; 0.4665 0.0003 0.2932; 0.4666 0.5003 0.2932", "O": "0.2251 0.0008 0.7039; 0.2251 0.5008 0.7039; 0.8027 0.7504 0.6506; 0.8027 0.2504 0.6506; 0.3109 0.2508 0.6460; 0.3109 0.7508 0.6460; 0.7039 0.0006 0.5896; 0.7039 0.5006 0.5896; 0.2024 0.5007 0.5893; 0.2024 0.0007 0.5893; 0.3013 0.7506 0.5299; 0.3013 0.2506 0.5299; 0.8017 0.2505 0.5298; 0.8017 0.7506 0.5298; 0.6997 0.5006 0.4702; 0.6997 0.0007 0.4702; 0.2000 0.0005 0.4701; 0.2000 0.5005 0.4701; 0.2991 0.2504 0.4107; 0.2991 0.7505 0.4107; 0.7977 0.7505 0.4105; 0.7977 0.2508 0.4105; 0.1908 0.5003 0.3541; 0.1908 0.0003 0.3540; 0.6989 0.0009 0.3495; 0.6990 0.5009 0.3494; 0.2766 0.7502 0.2962; 0.2766 0.2504 0.2962"}}, "notes_on_the_results": {"doubts": ["No barrier towards the lower film was calculated, so this one may only rest on a shoulder on the way there.", "The bare film leaves this phase, so the energy of the change from it includes that, and is only rough. "]}, "run_times": ["a crystal's r²SCAN+rVV10 relaxation in VASP, with steps from PET-MAD, 10 runs (12 to 24 atoms): 274 to 1,537 s each on 16 vCPUs (AMD EPYC, Intel Xeon).", "a search of the faces with the learned potential PET-MAD, 6 runs (48 to 52 atoms): 146 to 466 s each on 16 vCPUs (AMD EPYC, Intel Xeon).", "a film's r²SCAN+rVV10 relaxation in VASP, with steps from PET-MAD, 15 runs (48 to 52 atoms): 285 to 2,186 s each on 16 vCPUs (AMD EPYC, Intel Xeon).", "relaxations with the learned potential PET-MAD, 5 runs (48 to 52 atoms): 34 to 116 s each on 8 vCPUs (AMD EPYC, Intel Xeon).", "a film's single points in VASP, in r²SCAN+rVV10, r²SCAN, PBEsol and the LDA, with Bader's charges by critic2, 2 runs (48 to 52 atoms): 654 to 819 s each on 16 vCPUs (AMD EPYC).", "a film's one-shot HSE06 single point in VASP, after one in r²SCAN+rVV10, 2 runs (48 to 52 atoms): 587 to 1,008 s each on 16 vCPUs (Intel Xeon).", "a crystal's single points in VASP, in r²SCAN+rVV10, r²SCAN, PBEsol and the LDA, with Bader's charges by critic2 (12 atoms): 193 s on 8 vCPUs (AMD EPYC).", "a crystal's one-shot HSE06 single point in VASP, after one in r²SCAN+rVV10, 3 runs (12 atoms): 183 to 250 s each on 8 vCPUs (AMD EPYC).", "a crystal's single points in VASP, in r²SCAN+rVV10, r²SCAN, PBEsol and the LDA, with Bader's charges by critic2, 2 runs (12 atoms): 155 to 179 s each on 16 vCPUs (AMD EPYC).", "a film's HSE06 single point in VASP, after one in r²SCAN+rVV10 (48 atoms): 3,158 s on 32 vCPUs (AMD EPYC).", "a crystal's HSE06 single point in VASP, after one in r²SCAN+rVV10 (12 atoms): 925 s on 32 vCPUs (AMD EPYC).", "a molecule's r²SCAN+rVV10 relaxation in VASP, and its single points in the other functionals, 2 runs (2 to 3 atoms): 457 to 496 s each on 16 vCPUs (AMD EPYC).", "a crystal's r²SCAN+rVV10 relaxation in VASP, with steps from PET-MAD, 2 runs (12 atoms): 330 to 446 s each on 8 vCPUs (Intel Xeon)."]}